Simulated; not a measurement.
{"series": "Core levels after adsorption of BF3 on the close-packed faces of bare metals", "what_changes": "the metal", "about": "These values are gathered from the members' own records, and the series may have further members that aren't given here. A pair of members is compared in the methods that have both. The methods disagree on it if two put it in opposite orders, each by more than any stated margin, and it's otherwise too close to tell if one is within that margin. Signs are counted likewise. A percentage is null where the mean size is within the margin. Agreement between methods doesn't show that they're right.", "quantities": [{"quantity": "B 1s binding energy from the Fermi level, in eV", "methods_and_checks": ["Plane-wave PAW DFT in VASP 6.6.1, as the difference of total energies with and without a core hole, corrected on a surface for the hole's periodic images. Each functional takes the same structure, which r²SCAN+rVV10 in our DFT code relaxed, mostly from a learned potential's proposal. Each element's binding energies are tied to one measured line, so the functionals' agreement on their size shows little, and it's their changes between members that test them. The runs have a frozen core, and on our test molecules r²SCAN's 2p shifts of Al, Si, P and S were on average 6 to 7% larger than all-electron PySCF's, by up to 0.6 eV, and some metals' were off by as large a share or more. A small shift whose initial- and final-state parts nearly cancel can be off by a larger one. A member with unlike atoms of an element gives the sort that its note names. Unless the quantity names an element, that atom can be of another element from one member to the next, as the one that binds comes first. Outside metals each face has its own zero, its vacuum level, so a change of binding energy between faces includes that of their potentials, and spectra wouldn't show it as it stands. Members can differ in their site and coverage, and their own records have the known errors."], "members": [{"member": "bare Mo(110)", "note": "1s of B in BF3, bonded to 3 F, and to 3 Mo of the surface; its sort is unchecked against measurements", "r²SCAN": 192.68, "RPBE": 192.9, "PBEsol": 192.81}, {"member": "bare W(110)", "note": "1s of B in BF3, bonded to 3 F, and to 3 W of the surface; its sort is unchecked against measurements", "r²SCAN": 192.78, "RPBE": 193.01, "PBEsol": 192.92}], "agreement": {"margin": 0.1, "all methods": {"on_each_member's_sign": {"agree": 2, "disagree": 0}, "on_each_pair's_order": {"agree": 0, "disagree": 0, "too_close_to_tell": 1}}, "RPBE against r²SCAN": {"on_each_member's_sign": {"agree": 2, "disagree": 0}, "on_each_pair's_order": {"agree": 0, "disagree": 0, "too_close_to_tell": 1}, "mean_difference": 0.225, "mean_absolute_difference_as_percent_of_the_mean_size": 0.1, "mean_absolute_difference_in_changes_between_members_as_percent_of_their_mean_size": null}, "PBEsol against r²SCAN": {"on_each_member's_sign": {"agree": 2, "disagree": 0}, "on_each_pair's_order": {"agree": 0, "disagree": 0, "too_close_to_tell": 1}, "mean_difference": 0.135, "mean_absolute_difference_as_percent_of_the_mean_size": 0.1, "mean_absolute_difference_in_changes_between_members_as_percent_of_their_mean_size": null}}}, {"quantity": "shift from free BF3's B bonded to 3 F, in eV", "methods_and_checks": ["Plane-wave PAW DFT in VASP 6.6.1, as the difference of total energies with and without a core hole, corrected on a surface for the hole's periodic images. Each functional takes the same structure, which r²SCAN+rVV10 in our DFT code relaxed, mostly from a learned potential's proposal. Each element's binding energies are tied to one measured line, so the functionals' agreement on their size shows little, and it's their changes between members that test them. The runs have a frozen core, and on our test molecules r²SCAN's 2p shifts of Al, Si, P and S were on average 6 to 7% larger than all-electron PySCF's, by up to 0.6 eV, and some metals' were off by as large a share or more. A small shift whose initial- and final-state parts nearly cancel can be off by a larger one. A member with unlike atoms of an element gives the sort that its note names. Unless the quantity names an element, that atom can be of another element from one member to the next, as the one that binds comes first. Outside metals each face has its own zero, its vacuum level, so a change of binding energy between faces includes that of their potentials, and spectra wouldn't show it as it stands. Members can differ in their site and coverage, and their own records have the known errors."], "members": [{"member": "bare Mo(110)", "note": "1s of B in BF3, bonded to 3 F, and to 3 Mo of the surface; counted from free BF3's B bonded to 3 F; its sort is unchecked against measurements", "r²SCAN": -5.6, "RPBE": -5.43, "PBEsol": -5.2}, {"member": "bare W(110)", "note": "1s of B in BF3, bonded to 3 F, and to 3 W of the surface; counted from free BF3's B bonded to 3 F; its sort is unchecked against measurements", "r²SCAN": -5.21, "RPBE": -5.08, "PBEsol": -4.91}], "agreement": {"margin": 0.1, "all methods": {"on_each_member's_sign": {"agree": 2, "disagree": 0}, "on_each_pair's_order": {"agree": 1, "disagree": 0}}, "RPBE against r²SCAN": {"on_each_member's_sign": {"agree": 2, "disagree": 0}, "on_each_pair's_order": {"agree": 1, "disagree": 0}, "mean_difference": 0.15, "mean_absolute_difference_as_percent_of_the_mean_size": 2.8, "mean_absolute_difference_in_changes_between_members_as_percent_of_their_mean_size": 10.3}, "PBEsol against r²SCAN": {"on_each_member's_sign": {"agree": 2, "disagree": 0}, "on_each_pair's_order": {"agree": 1, "disagree": 0}, "mean_difference": 0.35, "mean_absolute_difference_as_percent_of_the_mean_size": 6.5, "mean_absolute_difference_in_changes_between_members_as_percent_of_their_mean_size": 25.6}}}, {"quantity": "F 1s binding energy from the Fermi level, in eV", "methods_and_checks": ["Plane-wave PAW DFT in VASP 6.6.1, as the difference of total energies with and without a core hole, corrected on a surface for the hole's periodic images. Each functional takes the same structure, which r²SCAN+rVV10 in our DFT code relaxed, mostly from a learned potential's proposal. Each element's binding energies are tied to one measured line, so the functionals' agreement on their size shows little, and it's their changes between members that test them. The runs have a frozen core, and on our test molecules r²SCAN's 2p shifts of Al, Si, P and S were on average 6 to 7% larger than all-electron PySCF's, by up to 0.6 eV, and some metals' were off by as large a share or more. A small shift whose initial- and final-state parts nearly cancel can be off by a larger one. A member with unlike atoms of an element gives the sort that its note names. Unless the quantity names an element, that atom can be of another element from one member to the next, as the one that binds comes first. Outside metals each face has its own zero, its vacuum level, so a change of binding energy between faces includes that of their potentials, and spectra wouldn't show it as it stands. Members can differ in their site and coverage, and their own records have the known errors."], "members": [{"member": "bare Mo(110)", "note": "1s of F in BF3, bonded to B, and to Mo of the surface; its sort is unchecked against measurements", "r²SCAN": 686.13, "RPBE": 686.04, "PBEsol": 686.1}, {"member": "bare W(110)", "note": "1s of F in BF3, bonded to B, and to W of the surface; its sort is unchecked against measurements", "r²SCAN": 686.11, "RPBE": 686.05, "PBEsol": 686.12}], "agreement": {"margin": 0.1, "all methods": {"on_each_member's_sign": {"agree": 2, "disagree": 0}, "on_each_pair's_order": {"agree": 0, "disagree": 0, "too_close_to_tell": 1}}, "RPBE against r²SCAN": {"on_each_member's_sign": {"agree": 2, "disagree": 0}, "on_each_pair's_order": {"agree": 0, "disagree": 0, "too_close_to_tell": 1}, "mean_difference": -0.075, "mean_absolute_difference_as_percent_of_the_mean_size": 0.0, "mean_absolute_difference_in_changes_between_members_as_percent_of_their_mean_size": null}, "PBEsol against r²SCAN": {"on_each_member's_sign": {"agree": 2, "disagree": 0}, "on_each_pair's_order": {"agree": 0, "disagree": 0, "too_close_to_tell": 1}, "mean_difference": -0.01, "mean_absolute_difference_as_percent_of_the_mean_size": 0.0, "mean_absolute_difference_in_changes_between_members_as_percent_of_their_mean_size": null}}}, {"quantity": "shift from free BF3's F bonded to B, in eV", "methods_and_checks": ["Plane-wave PAW DFT in VASP 6.6.1, as the difference of total energies with and without a core hole, corrected on a surface for the hole's periodic images. Each functional takes the same structure, which r²SCAN+rVV10 in our DFT code relaxed, mostly from a learned potential's proposal. Each element's binding energies are tied to one measured line, so the functionals' agreement on their size shows little, and it's their changes between members that test them. The runs have a frozen core, and on our test molecules r²SCAN's 2p shifts of Al, Si, P and S were on average 6 to 7% larger than all-electron PySCF's, by up to 0.6 eV, and some metals' were off by as large a share or more. A small shift whose initial- and final-state parts nearly cancel can be off by a larger one. A member with unlike atoms of an element gives the sort that its note names. Unless the quantity names an element, that atom can be of another element from one member to the next, as the one that binds comes first. Outside metals each face has its own zero, its vacuum level, so a change of binding energy between faces includes that of their potentials, and spectra wouldn't show it as it stands. Members can differ in their site and coverage, and their own records have the known errors."], "members": [{"member": "bare Mo(110)", "note": "1s of F in BF3, bonded to B, and to Mo of the surface; counted from free BF3's F bonded to B; its sort is unchecked against measurements", "r²SCAN": -4.05, "RPBE": -4.14, "PBEsol": -3.94}, {"member": "bare W(110)", "note": "1s of F in BF3, bonded to B, and to W of the surface; counted from free BF3's F bonded to B; its sort is unchecked against measurements", "r²SCAN": -3.78, "RPBE": -3.89, "PBEsol": -3.74}], "agreement": {"margin": 0.1, "all methods": {"on_each_member's_sign": {"agree": 2, "disagree": 0}, "on_each_pair's_order": {"agree": 1, "disagree": 0}}, "RPBE against r²SCAN": {"on_each_member's_sign": {"agree": 2, "disagree": 0}, "on_each_pair's_order": {"agree": 1, "disagree": 0}, "mean_difference": -0.1, "mean_absolute_difference_as_percent_of_the_mean_size": 2.6, "mean_absolute_difference_in_changes_between_members_as_percent_of_their_mean_size": 7.4}, "PBEsol against r²SCAN": {"on_each_member's_sign": {"agree": 2, "disagree": 0}, "on_each_pair's_order": {"agree": 1, "disagree": 0}, "mean_difference": 0.075, "mean_absolute_difference_as_percent_of_the_mean_size": 1.9, "mean_absolute_difference_in_changes_between_members_as_percent_of_their_mean_size": 25.9}}}, {"quantity": "shift from the substrate's own line, of a surface atom that the species has changed, in eV", "methods_and_checks": ["Plane-wave PAW DFT in VASP 6.6.1, as the difference of total energies with and without a core hole, corrected on a surface for the hole's periodic images. Each functional takes the same structure, which r²SCAN+rVV10 in our DFT code relaxed, mostly from a learned potential's proposal. Each element's binding energies are tied to one measured line, so the functionals' agreement on their size shows little, and it's their changes between members that test them. The runs have a frozen core, and on our test molecules r²SCAN's 2p shifts of Al, Si, P and S were on average 6 to 7% larger than all-electron PySCF's, by up to 0.6 eV, and some metals' were off by as large a share or more. A small shift whose initial- and final-state parts nearly cancel can be off by a larger one. A member with unlike atoms of an element gives the sort that its note names. Unless the quantity names an element, that atom can be of another element from one member to the next, as the one that binds comes first. Outside metals each face has its own zero, its vacuum level, so a change of binding energy between faces includes that of their potentials, and spectra wouldn't show it as it stands. Members can differ in their site and coverage, and their own records have the known errors."], "members": [{"member": "bare Mo(110)", "note": "3d5/2 of surface Mo bonded to 10 Mo, and to F and B of the species; its sort is unchecked against measurements", "r²SCAN": -0.02, "RPBE": -0.04, "PBEsol": -0.04}, {"member": "bare W(110)", "note": "4f7/2 of surface W bonded to 10 W, and to F and B of the species; its sort is unchecked against measurements", "r²SCAN": 0.0, "RPBE": 0.0, "PBEsol": 0.01}], "agreement": {"margin": 0.1, "all methods": {"on_each_member's_sign": {"agree": 0, "disagree": 0, "too_close_to_tell": 2}, "on_each_pair's_order": {"agree": 0, "disagree": 0, "too_close_to_tell": 1}}, "RPBE against r²SCAN": {"on_each_member's_sign": {"agree": 0, "disagree": 0, "too_close_to_tell": 2}, "on_each_pair's_order": {"agree": 0, "disagree": 0, "too_close_to_tell": 1}, "mean_difference": -0.01, "mean_absolute_difference_as_percent_of_the_mean_size": null, "mean_absolute_difference_in_changes_between_members_as_percent_of_their_mean_size": null}, "PBEsol against r²SCAN": {"on_each_member's_sign": {"agree": 0, "disagree": 0, "too_close_to_tell": 2}, "on_each_pair's_order": {"agree": 0, "disagree": 0, "too_close_to_tell": 1}, "mean_difference": -0.005, "mean_absolute_difference_as_percent_of_the_mean_size": null, "mean_absolute_difference_in_changes_between_members_as_percent_of_their_mean_size": null}}}]}